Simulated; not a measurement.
{"formula": "B", "space_group": "P4_2/nnm", "property": "lattice thermal conductivity", "of": {"temperature_K": 300}, "method": {"name": "harmonic phonons by finite displacements in r²SCAN", "program": "Our DFT code for the forces and phonopy 4.13 for the interpolation, with our own scripts for the force constants and sums", "known_error": "In our tests of r²SCAN, 11 of 136 crystals with a measured structure had an imaginary mode, and in 7 crystals whose lowest mode was at 20i to 73i cm⁻¹, VASP's lay within 9 cm⁻¹ of it."}, "notes": ["The electrons are smeared by 0.15 eV, which weakens any anomaly that comes from the Fermi surface.", "In a metal an imaginary mode can depend on the functional: in our test on a compound without moments, one of about 70i cm⁻¹ in r²SCAN was a real 75 in PBEsol.", "The k-points can move a metal's low modes far: in our tests a denser mesh raised one by half in one metal, and made a large imaginary one real in another.", "The remaining notes are on the crystal's structure and ground state.", "A real form can lie above another if it is made at high pressure or temperature. DFT can also misrank two forms, as r²SCAN puts rutile above anatase, and hcp Co above bcc."], "caution": "Some of these results are doubtful; see the notes after them.", "structure": {"origin_choice": 2, "cell": {"a": 8.84, "c": 4.928}, "sites": [["B", "2a", 0.25, 0.75, 0.25], ["B", "8m", 0.0042, 0.9958, 0.1748], ["B", "8m", 0.1212, 0.8788, 0.3576], ["B", "16n", 0.0218, 0.6673, 0.8381], ["B", "16n", 0.0798, 0.1639, 0.6552]], "relaxed_in": "r²SCAN", "starting_structure": "a calculated one from the Alexandria database"}, "values": {"conductivity_W_per_m_K": null}, "ground_state": {"method": "r²SCAN", "program": "our DFT code", "energy_above_hull_meV_per_atom": 97, "magnetic_order": "none"}, "notes_on_the_results": {"notes": ["No conductivity was calculated, since the Boltzmann equation needs every phonon to be real.", "The imaginary modes weren't calculated again with more k-points, although too few can make one where the bands are steep.", "There are imaginary modes at 1 of the 6 wavevectors that were calculated. The lowest calculated mode is 151i cm⁻¹ at A. It moves the atoms mostly perpendicular to c. So the crystal, as calculated, would distort at 0 K, unless zero-point motion prevents it. Heat can make such a structure stable, which harmonic phonons can't show.", "The remaining notes are on the crystal's structure and ground state.", "Another structure of this formula, a measured one (COD 9017847) in space group R-3m, lies 97 meV per atom below the crystal.", "The ground state's Fermi level lies about 1.0 eV below a gap of about 0.6 eV, with 6 holes between them for every 50 atoms."]}, "run_times": {"this_property": ["Our DFT code, r²SCAN single point, 94 runs: from 12 s (50 atoms, 128 k-points) to 1.9 min (100 atoms, 64 k-points) on 16 vCPUs, summing to 88 min.", "phonopy, phonon spectrum and thermal properties from given force constants (50 atoms): 4 s on 4 vCPUs (Intel Xeon).", "phonopy, phonon density of states from given force constants (50 atoms): 2 s on 4 vCPUs (Intel Xeon).", "Together these used 24 vCPU-hours."]}}